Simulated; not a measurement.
{"formula": "Ni8Sn2Sb", "space_group": "Immm", "property": "Mössbauer parameters", "of": {"nucleus": "119Sn"}, "method": {"name": "r²SCAN", "program": "dft", "known_error": "In our tests its isomer shifts missed 27 measured ones by 0.12 mm/s on average, and its splittings were typically a quarter off, and too large for tin(II)."}, "notes": ["The parameters are for atoms at rest. Velocities are for the γ ray of 23.87 keV. The splitting has the sign of eQVzz, for the excited level's tabulated quadrupole moment Q of −132 mb (Stone, IAEA, INDC(NDS)-0833, 2021).", "The isomer shift is against CaSnO₃ or SnO₂, from the density at the nucleus by a straight line that is fitted to the measured shifts of 27 sites. How well it ranks similar crystals hasn't been tested.", "Spin–orbit coupling is left out, which can move the gradients at and beside Sn and Sb. In our tests it moved some heavy elements' by next to nothing, and Bi's in Bi₂Se₃ by over half."], "values": {"sites": {"Sn": {"isomer_shift_mm_per_s": 1.48, "quadrupole_splitting_mm_per_s": 0.73, "Vzz_1e21_V_per_m2": -8.75, "asymmetry": 0.15, "Vzz_axis": "along b"}}}, "structure": {"cell": {"a": 3.678, "b": 7.3, "c": 10.965}, "sites": [["Ni", "4g", 0, 0.2368, 0], ["Ni", "4i", 0, 0, 0.1756], ["Ni", "8l", 0, 0.2553, 0.3304], ["Sn", "4j", 0.5, 0, 0.3495], ["Sb", "2b", 0, 0.5, 0.5]], "relaxed_in": "r²SCAN", "starting_structure": "a calculated one from the Alexandria database"}, "ground_state": {"method": "r²SCAN", "program": "dft", "energy_above_hull_meV_per_atom": 55, "magnetic_order": "none"}, "notes_on_the_results": {"notes": ["By Löwdin's projections, Sn's valence shell holds 1.46 s and 3.06 p electrons, of which the p orbital along the axis of Vzz holds 1.11 electrons, and the two across it 0.97 each on average. These counts move charge from anions to cations, so they compare only between sites with like neighbours, and to about 0.03 electron. In our tests an imbalance of under 0.2 electron followed the gradient poorly. In a few test crystals an s electron was worth about +3.6 mm/s of shift, and a p electron −0.4."]}, "run_times": {"this_property": ["r²SCAN single point with electric field gradients (11 atoms, 1,296 k-points): 12 s on 16 vCPUs (AMD EPYC).", "r²SCAN single point with electric field gradients (11 atoms, 675 k-points): 47 s on 4 vCPUs (Intel Xeon).", "r²SCAN single point (11 atoms, 675 k-points): 76 s on 4 vCPUs (Intel Xeon).", "Together these used 11 vCPU-minutes."]}}